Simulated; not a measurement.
{"material": "amorphous In₂O₃", "defect": "interstitial Ag", "method": "These results are calculated by density functional theory, in the hybrid HSE06 unless a key names another functional. The film is modelled by 6 periodic cells, with no surface, which were chosen from 8 for a low energy and a wide gap. First the learned potential PET-MAD-S 1.6 quenched them from the melt at about 60 K/ps, with springs to keep hot anions from pairing. r²SCAN then aged each by keeping whichever of over 100 local disturbances lowered it, and r²SCAN+rVV10 relaxed it to zero stress. Plain r²SCAN then relaxed its atoms once more. Each site is a random hollow of a cell. The film only relaxes about the defect, and isn't melted or annealed with it, so an impurity that was there during growth may be bonded otherwise. The search can move the defect by a bond or more, and to another place at each charge. Our plane-wave PAW DFT code relaxed each charge at fixed volume and spin, first in r²SCAN (500 eV) from distorted starts and from the neighbouring charges' structures, and then in HSE06 (450 eV) from the best of those, and at some sites also from the bond that two holes make in the cell with nothing added, at the k-point (¼, ¼, ¼), with Γ too for the band edges. Spin–orbit coupling and zero-point motion are left out. Charged cells have Kumagai and Oba's correction, and vertical levels that of Gake et al., both in our own code, with the film's dielectric constants from perturbation theory in r²SCAN, at Γ in one to three of its cells. A carrier that is trapped away from the defect gets a point charge of its own, even in a neutral cell. Where such a neutral has one pair and no spin, the defect's point charge is shifted by the dipole of the ions' moves. With a distant carrier the correction is rough, and can be off by more than the error stated below.", "known_error": "In our tests, mostly on vacancies, H and main-group guests in oxides and nitrides, a site's thermodynamic level in HSE06 moved by 0.05 eV in VASP at the same structures (root mean square), by 0.2 in a cell four times as large, and by 0.2 with 60% more starts, which moved a mean of six sites by 0.1. Most hardly moved, and a few by 1 eV or more. Those starts moved HSE06's vertical levels by 0.4 eV, and formation energies in both HSE06 and r²SCAN by 0.2, apart from two sites in Si₃N₄. Where we compared them, HSE06's gaps of such cells lay from about 1.5 eV under measured ones (SiO₂ and AlN) to about 1 over (Nb₂O₅), so whether a level near an edge is in a real film's gap isn't settled.", "check_against_measurements": "In HSE06, eleven vertical levels in amorphous oxides were 0.9 eV from measured absorption, photoemission and detrapping energies (root mean square), which misses our bar of 0.6, though an absorption also has the attraction that these leave out. The error in a change was 1.2 eV, against 2.1 for predicting none. HSE06's thermodynamic levels in two silicate glasses failed against redox potentials in melts: under 80% of pairs were in order, and changes were worse than predicting none. A melt compensates each charge and these cells don't, and the errors follow the defect's charge, by about 1 eV for each unit.", "definitions": "A level is the Fermi level at which two relaxed charges are equal in energy, whatever barrier lies between them. A vertical level keeps the atoms of its first charge, and has no attraction between electron and hole. Each method's edges are its own highest filled and lowest empty levels of the same cell with nothing added. They can be tail states, and they and the film's own traps can lie on the miscoordinated atoms that a fast quench leaves. U is the level at which a charge gains an electron less that at which it loses one. It is given only at sites where every carrier is on or beside the defect, and the spin on the Ag changes in both steps with no bond between anions made or broken, so its mean needn't be the difference of the mean levels. A carrier counts as spread if under about half of it lies in a sphere of 15 atoms' volume. So small a cell can't hold a shallow, hydrogen-like state. A state with no unpaired electron is spin-restricted. Some vertical levels' final states were also tried with two unpaired electrons, of parallel or opposed spins, and the lowest that is on or beside the defect counts. Each method has its own state of each charge, which is the lowest that it found before any correction, except that one with a spread carrier has to be 0.7 eV lower to count, and one with a carrier trapped elsewhere 0.5 eV. Charges that weren't tried can be lower, as the film itself can trap further carriers. A bond is any contact within 0.45 Å of the covalent radii's sum that no third atom bridges at over 80°. But two cations, or two anions, that have two N or O neighbours in common count as bonded only if they share a filled orbital near the gap. Formation energies have the Fermi level at the method's own valence edge, and exchange atoms with fcc Ag. They leave out what the glass itself gained, where undoing the defect shows a gain. If the Ag held all the change, its formal valence would be the charge. An atom's spin or share is that in its Voronoi cell. Where a state lists contacts between the film's cations, two that have an N or O neighbour in common appear only if they share a filled orbital near the gap. A real bond can be missing from that list.", "charges_tried": ["+3", "+2", "+1", "0", "−1"], "site": "5 of 6", "place_angstrom": [5.09, 6.76, 2.83], "the_host_cells_atoms_by_number_of_bonds_in_r2scan": {"In": {"4": 1, "5": 16, "6": 25}, "O": {"3": 18, "4": 45}}, "structure_before_relaxing_made_from_the_r2scan_host": {"lattice_angstrom": [[11.082, 0.088, -0.515], [0.084, 11.219, 0.023], [-0.516, 0.017, 11.372]], "positions_angstrom": {"In1": [3.21, 7.1, 1.6], "In2": [7.76, 7.06, 2.15], "In3": [7.23, 2.77, 7.62], "In4": [1.59, 1.68, 11.07], "In5": [4.67, 5.06, 7.81], "In6": [4.17, 2.0, 8.85], "In7": [0.44, 5.51, 0.31], "In8": [4.69, 6.57, 4.82], "In9": [-0.03, 9.4, 11.03], "In10": [6.62, 4.74, 10.38], "In11": [10.27, 2.87, 4.94], "In12": [2.03, 4.19, 6.14], "In13": [7.79, 0.8, 4.27], "In14": [5.88, 9.59, 2.87], "In15": [7.46, 8.31, 5.59], "In16": [10.37, 0.81, 7.76], "In17": [8.93, 3.39, 1.87], "In18": [9.41, 5.43, 7.63], "In19": [0.04, 0.72, 2.55], "In20": [10.26, 8.63, 7.57], "In21": [7.61, 4.67, 4.9], "In22": [3.17, 10.27, 1.17], "In23": [5.38, -0.2, 6.3], "In24": [1.41, 6.4, 8.99], "In25": [2.42, 9.97, 8.76], "In26": [5.77, 4.24, 2.2], "In27": [1.27, 4.18, 2.99], "In28": [5.88, 1.47, 0.74], "In29": [9.35, 2.78, 10.25], "In30": [10.54, 6.9, 4.77], "In31": [8.58, 10.85, 1.21], "In32": [5.67, 8.15, 8.27], "In33": [0.11, 8.11, 2.44], "In34": [7.49, 10.87, 8.99], "In35": [2.67, 9.39, 4.57], "In36": [10.71, 10.42, 4.84], "In37": [3.27, 1.39, 3.31], "In38": [5.89, 9.52, -0.27], "In39": [2.15, 0.8, 6.39], "In40": [2.9, 4.56, 11.06], "In41": [8.24, 7.45, 10.25], "In42": [4.92, 3.01, 5.35], "O43": [6.7, 10.21, 4.72], "O44": [1.82, 8.74, 1.4], "O45": [0.97, 8.45, 9.26], "O46": [10.6, 10.17, 0.95], "O47": [9.93, 4.34, 0.31], "O48": [9.5, 8.92, 5.66], "O49": [8.37, 2.82, 3.85], "O50": [9.68, 10.19, 8.94], "O51": [6.86, 9.66, 7.29], "O52": [3.96, 1.11, 5.29], "O53": [8.23, 4.2, 9.09], "O54": [4.55, 5.49, 1.16], "O55": [7.71, 6.32, 0.2], "O56": [0.66, 10.52, 7.33], "O57": [10.6, 7.63, -0.2], "O58": [1.55, 10.74, 10.7], "O59": [6.84, 0.37, 2.34], "O60": [4.86, 2.38, 2.39], "O61": [2.57, 0.8, 8.45], "O62": [7.72, 5.04, 2.74], "O63": [6.73, 0.17, 10.93], "O64": [2.75, 3.33, 4.2], "O65": [5.63, 3.45, 9.09], "O66": [1.21, 6.13, 2.27], "O67": [6.93, 8.95, 9.85], "O68": [3.42, 7.65, 3.67], "O69": [1.97, 0.9, 1.71], "O70": [6.42, 7.64, 3.71], "O71": [8.74, 7.32, 8.28], "O72": [9.57, 11.17, 3.2], "O73": [7.42, 9.04, 1.39], "O74": [0.33, 4.84, 4.98], "O75": [9.01, 3.77, 6.41], "O76": [10.92, 2.77, 2.84], "O77": [11.05, 2.01, 9.34], "O78": [1.33, 0.1, 4.44], "O79": [5.76, 7.34, 6.39], "O80": [4.69, 11.21, 0.14], "O81": [4.67, 8.66, 1.22], "O82": [0.08, 6.66, 7.31], "O83": [2.88, 4.98, 8.99], "O84": [5.43, 4.7, 4.19], "O85": [6.99, 3.3, 0.66], "O86": [9.53, 1.6, 0.71], "O87": [5.79, 12.0, 8.19], "O88": [5.74, 6.25, 9.14], "O89": [3.49, 2.55, 10.79], "O90": [9.59, 0.9, 5.74], "O91": [1.75, 3.68, 0.8], "O92": [9.65, 7.33, 2.91], "O93": [4.15, 9.03, 9.37], "O94": [0.89, 2.47, 6.62], "O95": [6.27, 4.3, 6.54], "O96": [0.7, 8.58, 4.52], "O97": [3.92, 10.51, 3.19], "O98": [3.43, 9.99, 6.46], "O99": [1.84, 6.4, 11.13], "O100": [6.57, 1.68, 5.75], "O101": [8.49, 1.46, 8.64], "O102": [3.35, 5.79, 6.27], "O103": [3.7, 3.16, 7.07], "O104": [-0.19, 5.17, 9.62], "O105": [8.58, 6.38, 5.56], "Ag106": [5.09, 6.76, 2.83]}}, "gap_in_hse06_ev": 2.21, "gap_in_r2scan_ev": 1.24, "levels": [{"charges": "+3/+2", "above_valence_edge_in_hse06_ev": 0.97, "below_conduction_edge_in_hse06_ev": 1.25, "above_valence_edge_in_r2scan_ev": -0.25, "notes_on_hse06": ["Here a carrier lies mainly on the film's atoms beyond the defect's first neighbours at charge +3, in a trap that the film has anyway or that the defect made."]}, {"charges": "+2/+1", "above_valence_edge_in_hse06_ev": 0.78, "below_conduction_edge_in_hse06_ev": 1.44, "above_valence_edge_in_r2scan_ev": 0.29}, {"charges": "+1/0", "above_valence_edge_in_hse06_ev": null, "below_conduction_edge_in_hse06_ev": null, "notes_on_hse06": ["Here there is no value, as a carrier is spread over the cell at charge 0."]}, {"charges": "0/−1", "above_valence_edge_in_hse06_ev": null, "below_conduction_edge_in_hse06_ev": null, "notes_on_hse06": ["Here there is no value, as a carrier is spread over the cell at charge 0 and −1."]}, {"charges": "+3/+1", "above_valence_edge_in_hse06_ev": 0.87, "below_conduction_edge_in_hse06_ev": 1.34, "above_valence_edge_in_r2scan_ev": 0.02, "notes_on_hse06": ["Here a carrier lies mainly on the film's atoms beyond the defect's first neighbours at charge +3, in a trap that the film has anyway or that the defect made."]}], "vertical_levels": [{"from_charge": "+2", "to_charge": "+1", "above_valence_edge_in_hse06_ev": 2.0, "below_conduction_edge_in_hse06_ev": 0.21}, {"from_charge": "+1", "to_charge": "+2", "above_valence_edge_in_hse06_ev": -0.28, "below_conduction_edge_in_hse06_ev": 2.49, "notes_on_hse06": ["Here it lies within the valence band."]}], "states_in_hse06": [{"charge": "+3", "unpaired_electrons": 0, "carriers": "some trapped elsewhere in the film", "lowest_of_the_charges_tried_at_fermi_levels": "below 0.87 eV", "formation_energy_in_r2scan_ev": -1.06, "correction_included_in_hse06_ev": 1.82, "bonds_of_the_added_Ag": "O at 2.21, O at 2.33, O at 2.39, O at 2.49, In at 2.92 Å", "new_bonds_between_anions": ["O82–O104 at 1.47 Å"], "trapped_pairs": [{"what": "two holes, in a new bond", "mainly_on": [{"atom": "O82", "from_the_added_atom_angstrom": 5.7, "bonds": "O at 1.47, In at 2.21, In at 2.40, In at 2.44 Å"}, {"atom": "O104", "from_the_added_atom_angstrom": 5.6, "bonds": "O at 1.47, In at 2.21, In at 2.26 Å"}]}], "other_minima": [{"uncorrected_energy_over_this_in_hse06_ev": 0.79, "unpaired_electrons": 0, "carriers": "on or beside the defect"}, {"uncorrected_energy_over_this_in_hse06_ev": 0.92, "unpaired_electrons": 2}, {"uncorrected_energy_over_this_in_hse06_ev": 1.08, "unpaired_electrons": 2}], "unpaired_electrons_tried_in_either_method": [0, 2], "starts": {"HSE06": 5, "r²SCAN": 23}, "largest_force_ev_per_angstrom": 0.049, "relaxed_positions_of_atoms_that_moved_over_0.15_angstrom": {"In1": [3.1, 7.07, 1.74], "In3": [7.18, 2.62, 7.57], "In7": [0.36, 5.48, 0.57], "In9": [-0.07, 9.38, 11.19], "In10": [6.83, 4.73, 10.33], "In12": [1.8, 4.35, 6.86], "In16": [10.49, 1.23, 7.53], "In18": [9.1, 5.34, 7.49], "In19": [0.1, 0.78, 2.69], "In20": [10.14, 8.73, 7.71], "In24": [2.01, 6.91, 9.14], "In25": [2.17, 10.04, 8.7], "In27": [1.35, 4.29, 3.41], "In29": [9.29, 2.6, 10.25], "In32": [5.42, 8.16, 8.13], "In37": [3.4, 1.4, 3.19], "In38": [6.07, 9.66, -0.06], "In39": [2.31, 1.04, 6.3], "In40": [2.74, 4.47, 11.05], "In41": [8.26, 7.77, 10.25], "In42": [4.75, 3.1, 5.37], "O45": [0.77, 8.51, 9.43], "O46": [10.66, 10.19, 1.09], "O47": [9.77, 4.35, 0.13], "O50": [9.25, 9.67, 9.44], "O52": [4.06, 1.11, 5.16], "O53": [8.3, 4.06, 8.99], "O54": [4.37, 5.44, 1.2], "O55": [7.7, 6.45, 0.1], "O56": [0.32, 10.45, 7.56], "O57": [10.56, 7.54, -0.01], "O60": [4.87, 2.42, 2.2], "O64": [2.82, 3.17, 4.21], "O66": [1.24, 6.07, 2.43], "O67": [6.55, 8.9, 9.76], "O71": [8.91, 7.14, 8.41], "O74": [0.37, 4.86, 5.24], "O75": [8.92, 3.64, 6.35], "O77": [11.05, 2.18, 9.28], "O82": [0.43, 6.84, 7.33], "O91": [1.58, 3.66, 0.66], "O93": [3.5, 8.41, 8.94], "O94": [0.75, 2.44, 6.77], "O99": [1.67, 6.32, 11.15], "O101": [8.56, 1.32, 8.57], "O102": [3.41, 5.61, 6.3], "O103": [3.54, 3.02, 7.13], "O104": [0.22, 5.53, 7.97], "Ag106": [5.3, 6.87, -0.4]}}, {"charge": "+2", "unpaired_electrons": 1, "carriers": "on or beside the defect", "formation_energy_in_r2scan_ev": -1.3, "correction_included_in_hse06_ev": 0.97, "bonds_of_the_added_Ag": "O at 2.13, O at 2.13, O at 2.24, O at 2.33 Å", "atoms_with_most_spin": [{"atom": "Ag106", "spin": 0.44}, {"atom": "O93", "spin": 0.17, "from_the_added_atom_angstrom": 2.2, "bonds": "In at 2.12, In at 2.15, Ag at 2.24, In at 2.31 Å"}, {"atom": "O81", "spin": 0.15, "from_the_added_atom_angstrom": 2.1, "bonds": "Ag at 2.13, In at 2.21, In at 2.23, In at 2.25 Å"}, {"atom": "O88", "spin": 0.13, "from_the_added_atom_angstrom": 2.1, "bonds": "In at 2.11, Ag at 2.13, In at 2.16, In at 2.29 Å"}], "other_minima": [{"uncorrected_energy_over_this_in_hse06_ev": 0.1, "unpaired_electrons": 1}, {"uncorrected_energy_over_this_in_hse06_ev": 1.33, "unpaired_electrons": 1, "carriers": "some spread over the cell"}], "unpaired_electrons_tried_in_either_method": [1], "starts": {"HSE06": 4, "r²SCAN": 22}, "largest_force_ev_per_angstrom": 0.01, "relaxed_positions_of_atoms_that_moved_over_0.15_angstrom": {"In1": [3.02, 7.02, 1.71], "In38": [6.0, 9.69, -0.25], "In40": [2.77, 4.46, 11.07], "O55": [7.55, 6.39, 0.15], "O81": [4.55, 8.47, 0.97], "O88": [5.6, 6.29, 9.19], "Ag106": [4.94, 7.11, -0.62]}}, {"charge": "+1", "unpaired_electrons": 0, "carriers": "on or beside the defect", "lowest_of_the_charges_tried_at_fermi_levels": "above 0.87 eV", "formation_energy_in_r2scan_ev": -1.02, "correction_included_in_hse06_ev": 0.37, "bonds_of_the_added_Ag": "O at 2.25, O at 2.41, O at 2.47, In at 2.90 Å", "unpaired_electrons_tried_in_either_method": [0, 2], "starts": {"HSE06": 2, "r²SCAN": 13}, "largest_force_ev_per_angstrom": 0.023, "relaxed_positions_of_atoms_that_moved_over_0.15_angstrom": {"In1": [3.06, 7.07, 1.71], "In40": [2.77, 4.49, 11.12], "O54": [4.41, 5.44, 1.26], "O83": [2.99, 5.13, 9.11], "Ag106": [5.05, 6.87, -0.56]}}, {"charge": "0", "unpaired_electrons": 1, "carriers": "some spread over the cell", "bonds_of_the_added_Ag": "O at 2.27, O at 2.41, O at 2.50, In at 2.91 Å", "atoms_with_most_spin": [{"atom": "In10", "spin": 0.02, "from_the_added_atom_angstrom": 3.2, "bonds": "O at 2.08, O at 2.09, O at 2.09, O at 2.17, O at 2.25 Å"}], "unpaired_electrons_tried_in_either_method": [1], "starts": {"HSE06": 2, "r²SCAN": 12}, "largest_force_ev_per_angstrom": 0.009, "relaxed_positions_of_atoms_that_moved_over_0.15_angstrom": {"In1": [3.06, 7.07, 1.71], "In40": [2.77, 4.49, 11.13], "O54": [4.4, 5.44, 1.27], "O83": [3.01, 5.13, 9.11], "Ag106": [5.04, 6.86, -0.57]}}, {"charge": "−1", "unpaired_electrons": 0, "carriers": "some spread over the cell", "bonds_of_the_added_Ag": "O at 2.28, O at 2.41, O at 2.51, In at 2.92 Å", "unpaired_electrons_tried_in_either_method": [0], "starts": {"HSE06": 2, "r²SCAN": 17}, "largest_force_ev_per_angstrom": 0.038, "relaxed_positions_of_atoms_that_moved_over_0.15_angstrom": {"In1": [3.06, 7.08, 1.72], "In40": [2.77, 4.48, 11.14], "O54": [4.4, 5.44, 1.28], "O83": [3.03, 5.12, 9.12], "O87": [5.68, 11.82, 8.26], "Ag106": [5.05, 6.85, -0.56]}}]}